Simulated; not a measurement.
{"formula": "Sr3Ga3Ge2TaO14", "space_group": "P321", "property": "infrared spectrum", "method": {"name": "r²SCAN, from the harmonic vibrations at Γ and the Born charges", "program": "dft", "known_error": "In our tests of r²SCAN on 200 measured infrared and Raman lines of 41 crystals, half of the frequencies were within 1.6% and nine in ten within 7%, soft ones worst, but no intensity was compared with a measurement."}, "notes": ["By symmetry, the optical modes are 10A1, seen in Raman spectra alone; 12A2, seen in infrared spectra alone; and 22E, seen in both Raman and infrared spectra.", "Only a few kinds of bond are examined in naming a mode's motion, so it may also stretch others.", "The lines are at their harmonic, transverse frequencies. Stability away from Γ wasn't calculated. Intensities are areas, averaged over directions and for a mole of the formula as it's written. A relative one has the largest as 100, and is null where symmetry forbids the line. Brackets give the direction of the field that is absorbed. Only the main shares of the kinetic energy are given.", "The values leave out spin–orbit coupling.", "The remaining notes are on the crystal's structure and ground state.", "In a wide-gap oxide of Ti, V, Nb, Ta, Mo or W, the gap in r²SCAN is typically 0 to 15% below the measured edge of absorption, by our tests."], "caution": "Some of these results are doubtful; see the notes after them.", "values": {"infrared_active_lines": 34, "strongest_line_cm-1": 605, "its_intensity_km_per_mol": 1871, "total_intensity_km_per_mol": 15450, "highest_polar_longitudinal_frequency_cm-1": 833, "lines": [{"frequency_cm-1": 57, "symmetry": "A2 (∥ c)", "relative_intensity": 8, "raman_active": false, "kinetic_energy": "O 67%, Sr 24%"}, {"frequency_cm-1": 96, "symmetry": "A2 (∥ c)", "relative_intensity": 2, "raman_active": false, "kinetic_energy": "Ta 35%, O 30%, Sr 17%"}, {"frequency_cm-1": 96, "symmetry": "E (⊥ c)", "relative_intensity": 2, "raman_active": true, "kinetic_energy": "Sr 68%, Ta 23%"}, {"frequency_cm-1": 103, "symmetry": "E (⊥ c)", "relative_intensity": 2, "raman_active": true, "kinetic_energy": "Ga 47%, O 20%, Ge 16%"}, {"frequency_cm-1": 119, "symmetry": "E (⊥ c)", "relative_intensity": 6, "raman_active": true, "kinetic_energy": "Sr 83%"}, {"frequency_cm-1": 124, "symmetry": "A1", "relative_intensity": null, "raman_active": true, "kinetic_energy": "Sr 74%"}, {"frequency_cm-1": 128, "symmetry": "E (⊥ c)", "relative_intensity": 2, "raman_active": true, "kinetic_energy": "Sr 30%, Ge 27%, O 23%"}, {"frequency_cm-1": 133, "symmetry": "A2 (∥ c)", "relative_intensity": 3, "raman_active": false, "kinetic_energy": "Sr 76%, Ga 17%"}, {"frequency_cm-1": 151, "symmetry": "A2 (∥ c)", "relative_intensity": 21, "raman_active": false, "kinetic_energy": "O 64%, Ga 17%"}, {"frequency_cm-1": 157, "symmetry": "E (⊥ c)", "relative_intensity": 5, "raman_active": true, "kinetic_energy": "O 35%, Sr 26%, Ta 21%"}, {"frequency_cm-1": 164, "symmetry": "A1", "relative_intensity": null, "raman_active": true, "kinetic_energy": "Ge 58%, O 33%"}, {"frequency_cm-1": 173, "symmetry": "E (⊥ c)", "relative_intensity": 37, "raman_active": true, "kinetic_energy": "O 37%, Sr 32%, Ge 16%"}, {"frequency_cm-1": 185, "symmetry": "E (⊥ c)", "relative_intensity": 16, "raman_active": true, "kinetic_energy": "O 53%, Sr 18%, Ga 16%"}, {"frequency_cm-1": 193, "symmetry": "A1", "relative_intensity": null, "raman_active": true, "kinetic_energy": "Ga 45%, O 34%, Sr 19%"}, {"frequency_cm-1": 203, "symmetry": "A2 (∥ c)", "relative_intensity": 9, "raman_active": false, "kinetic_energy": "Ge 34%, Ga 32%, Sr 19%"}, {"frequency_cm-1": 218, "symmetry": "E (⊥ c)", "relative_intensity": 7, "raman_active": true, "kinetic_energy": "Ga 57%, O 33%"}, {"frequency_cm-1": 229, "symmetry": "A1", "relative_intensity": null, "raman_active": true, "kinetic_energy": "O 93%"}, {"frequency_cm-1": 242, "symmetry": "E (⊥ c)", "relative_intensity": 14, "raman_active": true, "kinetic_energy": "O 75%, Ga 22%"}, {"frequency_cm-1": 244, "symmetry": "A2 (∥ c)", "relative_intensity": 2, "raman_active": false, "kinetic_energy": "O 42%, Ga 32%, Sr 22%"}, {"frequency_cm-1": 269, "symmetry": "E (⊥ c)", "relative_intensity": 17, "raman_active": true, "kinetic_energy": "O 78%"}, {"frequency_cm-1": 273, "symmetry": "A2 (∥ c)", "relative_intensity": 26, "raman_active": false, "kinetic_energy": "Ta 36%, Ga 34%, O 24%"}, {"frequency_cm-1": 285, "symmetry": "E (⊥ c)", "relative_intensity": 13, "raman_active": true, "kinetic_energy": "O 66%"}, {"frequency_cm-1": 291, "symmetry": "E (⊥ c)", "relative_intensity": 14, "raman_active": true, "kinetic_energy": "O 82%"}, {"frequency_cm-1": 334, "symmetry": "E (⊥ c)", "relative_intensity": 66, "raman_active": true, "kinetic_energy": "O 75%, Ge 20%"}, {"frequency_cm-1": 341, "symmetry": "A1", "relative_intensity": null, "raman_active": true, "kinetic_energy": "O 73%, Ga 25%"}, {"frequency_cm-1": 368, "symmetry": "E (⊥ c)", "relative_intensity": 20, "raman_active": true, "kinetic_energy": "O 83%"}, {"frequency_cm-1": 447, "symmetry": "E (⊥ c)", "relative_intensity": 34, "raman_active": true, "kinetic_energy": "O 93%"}, {"frequency_cm-1": 484, "symmetry": "E (⊥ c)", "relative_intensity": 13, "raman_active": true, "kinetic_energy": "O 80%"}, {"frequency_cm-1": 492, "symmetry": "A2 (∥ c)", "relative_intensity": 47, "raman_active": false, "kinetic_energy": "O 88%"}, {"frequency_cm-1": 500, "symmetry": "E (⊥ c)", "relative_intensity": 15, "raman_active": true, "kinetic_energy": "O 81%"}, {"frequency_cm-1": 520, "symmetry": "A1", "relative_intensity": null, "raman_active": true, "kinetic_energy": "O 81%"}, {"frequency_cm-1": 532, "symmetry": "A2 (∥ c)", "relative_intensity": 48, "raman_active": false, "kinetic_energy": "O 75%"}, {"frequency_cm-1": 544, "symmetry": "E (⊥ c)", "relative_intensity": 54, "raman_active": true, "kinetic_energy": "O 83%"}, {"frequency_cm-1": 554, "symmetry": "A1", "relative_intensity": null, "raman_active": true, "kinetic_energy": "O 99%"}, {"frequency_cm-1": 605, "symmetry": "A2 (∥ c)", "relative_intensity": 100, "raman_active": false, "kinetic_energy": "O 87%", "motion": "stretches Ga–O"}, {"frequency_cm-1": 632, "symmetry": "E (⊥ c)", "relative_intensity": 90, "raman_active": true, "kinetic_energy": "O 95%", "motion": "stretches Ga–O"}, {"frequency_cm-1": 679, "symmetry": "E (⊥ c)", "relative_intensity": 2, "raman_active": true, "kinetic_energy": "O 91%", "motion": "stretches Ga–O"}, {"frequency_cm-1": 735, "symmetry": "E (⊥ c)", "relative_intensity": 77, "raman_active": true, "kinetic_energy": "O 89%", "motion": "stretches Ge–O"}, {"frequency_cm-1": 789, "symmetry": "A2 (∥ c)", "relative_intensity": 35, "raman_active": false, "kinetic_energy": "O 86%", "motion": "stretches Ge–O"}, {"frequency_cm-1": 789, "symmetry": "A1", "relative_intensity": null, "raman_active": true, "kinetic_energy": "O 91%", "motion": "stretches Ge–O"}, {"frequency_cm-1": 795, "symmetry": "E (⊥ c)", "relative_intensity": 15, "raman_active": true, "kinetic_energy": "O 90%", "motion": "stretches Ge–O and Ga–O"}, {"frequency_cm-1": 795, "symmetry": "A1", "relative_intensity": null, "raman_active": true, "kinetic_energy": "O 95%"}, {"frequency_cm-1": 820, "symmetry": "A2 (∥ c)", "relative_intensity": 0, "raman_active": false, "kinetic_energy": "O 93%", "motion": "stretches Ge–O and Ga–O"}, {"frequency_cm-1": 831, "symmetry": "A1", "relative_intensity": null, "raman_active": true, "kinetic_energy": "O 93%", "motion": "stretches Ge–O and Ga–O"}]}, "structure": {"cell": {"a": 8.395, "c": 5.118}, "sites": [["Sr", "3e", 0.4248, 0, 0], ["Ga", "3f", 0.7516, 0, 0.5], ["Ge", "2d", "1/3", "2/3", 0.4688], ["Ta", "1a", 0, 0, 0], ["O", "2d", "1/3", "2/3", 0.8038], ["O", "6g", 0.0905, 0.2183, 0.7674], ["O", "6g", 0.1589, 0.6951, 0.3204]], "relaxed_in": "r²SCAN", "starting_structure": "a calculated one from the Materials Cloud three-dimensional crystals database, as copied in the data set Massive Atomic Diversity"}, "ground_state": {"method": "r²SCAN", "program": "dft", "energy_above_hull_meV_per_atom": 0, "magnetic_order": "none"}, "notes_on_the_results": {"notes": ["The second strongest line, at 632 cm⁻¹, is 90% as strong as the strongest, so a small error could make them change places.", "The Born charges, as means over directions and each element's atoms, are 2.52 for Sr, 3.00 for Ga, 3.14 for Ge, 6.03 for Ta and −2.06 for O. A line's dipole needn't follow from the mean Born charges, since their principal values run from −3.53 to −1.37 for O."]}, "run_times": {"this_property": ["r²SCAN DFPT Γ-point phonons, permittivity and Born charges with their ground state (23 atoms, 36 k-points, further k-points of its own for the field's response): 76 s on 16 vCPUs (AMD EPYC)."]}}